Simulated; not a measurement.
{"formula": "MgZrIrIn", "space_group": "F-43m", "property": "point defect", "of": {"defect": "C on In's site"}, "method": {"name": "r²SCAN supercell at one k-point, searched from several starting structures in PBEsol, corrected for its size, and set against HSE06's band edges", "program": "VASP 6.6.1, with our DFT code for the band edges and the permittivity, and pydefect 0.10.1 for the correction"}, "notes": ["Charges from +1 to −1 were calculated, in a supercell of 52 atoms whose images lie 10.4 Å apart. There, at one mean-value k-point, away from Γ, VASP relaxed eleven defect structures with PBEsol, and then, with r²SCAN, the best at each charge that the defect held. A relaxation stops, often at its first step in the second functional, once it is predicted to gain under 4 meV more in the first or 8 meV in the second, and that gain is counted. One that runs out of steps may have up to 50 meV left. The size correction (after Kumagai and Oba) uses a static permittivity of 36.", "This method has missed carriers that trap themselves on low-spin Co in its oxides, so it may miss one on Ir here, and a level near a band edge may in truth be deeper.", "The remaining notes are on the crystal's structure and ground state.", "In an intermetallic compound, boride, carbide or silicide of a transition metal, the gap in r²SCAN can be too wide as well as too narrow."], "caution": "Some of these results are doubtful; see the notes after them.", "structure": {"cell": {"a": 6.596}, "sites": [["Mg", "4a", 0, 0, 0], ["Zr", "4c", 0.25, 0.25, 0.25], ["Ir", "4b", 0.5, 0.5, 0.5], ["In", "4d", 0.75, 0.75, 0.75]], "relaxed_in": "r²SCAN", "starting_structure": "a calculated one from the Open Quantum Materials Database"}, "values": {"host_band_gap_eV": 1.1, "stable_charges": [0, -1], "transition_levels": [{"charges": "0/-1", "above_valence_band_eV": 0.03, "below_conduction_band_eV": 1.07, "kind": "probably a shallow acceptor"}], "formation_energy_with_fermi_level_at_valence_band_top_eV": {"+1": 4.12, "0": 3.81, "-1": 3.85}, "formation_energy_with_fermi_level_in_mid_gap_eV": 3.29, "growth_for_these_energies": {"favours_the_defect": "most", "chemical_potentials_from_elements_at_0_K_eV": {"C": -1.28, "In": -0.27}, "in_equilibrium_with": ["the phases into which the crystal would decompose, in its place", "solid Mg₄₄Ir₇ from the Materials Project", "solid Mg₆IrIn₂ (structure by analogy)", "solid Zr₃Ir₂In₃ from OQMD", "solid MgZrIr₂ from the Materials Project", "solid Zr₂InC from the Materials Project"]}, "unpaired_electrons": {"0": 1, "-1": 0}}, "ground_state": {"method": "r²SCAN", "program": "our DFT code", "energy_above_hull_meV_per_atom": 28, "magnetic_order": "none"}, "notes_on_the_results": {"notes": ["Aligned by the mean electrostatic potential, HSE06's valence-band top lies 0.20 eV below r²SCAN's, and its conduction-band bottom 0.02 eV above r²SCAN's, whose gap is 0.88 eV with the supercell's settings. These values leave out spin–orbit coupling, which narrows the ground state's gap by 0.02 eV. Unless it is said below, a deep level stays put while those edges move, so its depth changes by that edge's shift.", "No positive state was found to be stable in the gap (though the crossing (+1/0) lies only 0.31 eV inside the valence band). At a charge of 0 the hole has a wide orbital made of the band's own states, so that hole's energy is counted from the valence-band top, and moves with it from r²SCAN to HSE06.", "At a charge of 0, with one unpaired electron and 42% of the atoms' spin on one Zr and one Ir, it has 2 Ir at 2.03 to 2.06 Å, 3 Mg at 2.11 to 2.21 Å and 1 Zr at 2.11 Å, where In had 4 Mg at 2.86 Å, 4 Ir at 2.86 Å and 6 Zr at 3.30 Å (of which 1 Mg is now 3.97 Å away, 5 Zr are now 3.68 to 4.94 Å away and 2 Ir are now 4.05 Å away), and lies 1.6 Å off the site, and one Mg atom has moved 2.4 Å towards the defect's site. At a charge of −1, it has 1 Zr at 2.07 Å, 2 Ir at 2.09 Å and 3 Mg at 2.11 to 2.19 Å, where In had 4 Mg at 2.86 Å, 4 Ir at 2.86 Å and 6 Zr at 3.30 Å (of which 1 Mg is now 4.00 Å away, 5 Zr are now 3.68 to 4.96 Å away and 2 Ir are now 4.08 Å away), and lies 1.6 Å off the site, and one Mg atom has moved 2.4 Å towards the defect's site.", "At a charge of +1 it or the atoms near it can rearrange, but the best such structure that was found misses being stable by 0.31 eV where it comes nearest: it has 2 Ir at 1.95 Å, 4 Mg at 2.21 to 2.76 Å and 1 Zr at 2.35 Å, where In had 4 Mg at 2.86 Å, 4 Ir at 2.86 Å and 6 Zr at 3.30 Å (of which 5 Zr are now 3.65 to 4.73 Å away and 2 Ir are now 3.71 to 3.74 Å away), and lies 1.3 Å off the site, and 2 Mg atoms have moved 1.1 to 1.2 Å towards the defect's site.", "These energies put the crystal 28 meV per atom above its competing phases of other formulas, which is within the functional's error, so it is taken as level with them, which narrows the chemical potentials' range or fixes them.", "The level (0/−1) is probably shallow, since nearly all of its depth is the correction for the cell's size. Only the nearest neighbours are listed, so longer bonds may be left out."], "on_the_method": {"known_error": "Twenty donors' levels were 0.15 eV from measured ones on average, but the seven deeper than 0.1 eV were 0.4 off and the worst 1.4; formation energies were 0.5 eV off for Schottky and Frenkel pairs, nearly all in halides, and a like calculation of neutral oxygen vacancies was 0.8 eV off."}}, "run_times": {"this_property": ["Our DFT code, r²SCAN single point (4 atoms, 5×5×5 k-mesh): 4 s on 4 vCPUs (AMD EPYC).", "Our DFT code, HSE06 single point with band energies (4 atoms, 6×6×6 k-mesh, bands at 2 k-points): 23 s on 16 vCPUs (AMD EPYC).", "Our DFT code, r²SCAN single point with band energies (4 atoms, 7×7×7 k-mesh, bands at 4 k-points): 3 s on 4 vCPUs (AMD EPYC).", "Our DFT code, r²SCAN DFPT Γ-point phonons, permittivity and Born charges with their ground state (4 atoms, 6×6×6 k-mesh, further k-points of its own for the field's response): 15 s on 4 vCPUs (AMD EPYC).", "pydefect, finite-size charge corrections, 10 runs: 2 to 3 s each on 4 vCPUs (AMD EPYC), summing to 21 s.", "Its runs, timed or not, include those on the perfect crystal, and any on an element, but not those behind its hull of competing phases."]}}